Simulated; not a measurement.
{"formula": "CdSnP2", "space_group": "I-42d", "property": "barrier to an ion's migration", "of": {"ion": "Cd", "charge": 2, "mechanism": "vacancy", "path": "the easiest"}, "method": {"name": "r²SCAN+rVV10 in a supercell, on paths from nudged elastic bands in the learned potential PET-MAD", "program": "The DFT code, with UPET 0.3.1 and ASE 3.30 for the paths", "known_error": "For doubly charged ions in crystals without moments we have compared only four barriers with measurements, which plain r²SCAN missed by 0.1 to 0.3 eV, three of them too low."}, "notes": ["The barrier is the least energy, above the lowest form of one isolated vacancy, at which the hops that were found join into an endless path. The energy to make the vacancy, its binding to other defects, and zero-point motion are left out.", "The supercell has 64 atoms and repeats every 11.8 Å, with the crystal's lattice held. The vacancy is made by removing Cd²⁺, against a uniform background charge, so no polaron goes with it.", "The potential's own figures and the size corrections come from structures that the learned potential PET-MAD relaxed and DFT didn't. The potential was trained on r²SCAN, and has no notion of charge.", "Each energy has its own size correction, for the strain between the defect and its periodic copies, which the potential finds in a cell of 320 atoms. By a sum over point charges, the charge's interaction with its copies makes the barrier too high by about 0.5 eV divided by the static permittivity, which wasn't calculated.", "The search follows a limited number of forms and hops, and can miss a lower path.", "Fixed settings of the search for hops, unless a run says otherwise: BFGS relaxes the defect's forms to 0.015 eV/Å or for 150 steps, whichever comes first. Each hop is first relaxed halfway along, in up to 5 of the roomiest ways past the atoms in between. Only hops that may bear on a barrier, and a few more, get a band, by one of those ways. Another way gets one only if its middle lies below that band's top, so a lower way can be missed. A band starts with 5 to 9 images between its ends, and has springs of 1 eV/Å² and the improved tangent. FIRE moves it to 0.3 eV/Å or for 25 steps, and then, with its top image climbing and looser limits for the others, to 0.04 eV/Å or for 80 steps. A band that passes a resting place is split there. A top image that hasn't settled is then moved on its own, by BFGS. A hop is given up if its ends relax to other places, if over 0.12 eV/Å is left on its top image, or if an atom jumps over 2.2 Å between images. In a larger cell BFGS relaxes each form and saddle to 0.01 eV/Å or for 110 steps, with a saddle kept from moving along its band. Any band still running 120 minutes into the search is stopped, and so is any relaxation at 180 minutes.", "Fixed settings of DFT's correction of a hop: it takes up to 10 quasi-Newton steps, which start from the potential's force constants and move no atom over 0.2 Å. They end once the next is predicted to change the energy by under 0.02 eV, or 0.06 after the last that is allowed, and that change is added. A saddle whose first forces reach 0.15 eV/Å (rms) is also tested by a step off it, if any step is left.", "The values leave out spin–orbit coupling."], "caution": "Some of these results are doubtful; see the notes after them.", "structure": {"cell": {"a": 5.91, "c": 11.553}, "sites": [["Cd", "4a", 0, 0, 0], ["Sn", "4b", 0, 0, 0.5], ["P", "8d", 0.2571, 0.25, 0.125]], "relaxed_in": "r²SCAN+rVV10", "starting_structure": "a calculated one from the Materials Project"}, "values": {"barrier_eV": 1.08, "path_crosses_the_crystal": "in all three directions", "hops_calculated_in_DFT": [{"between": "two Cd sites", "length_Å": 4.13, "direction": "along ⟨201⟩", "saddle_above_the_lowest_form_eV": 1.08}], "neighbours_of_the_moving_ion": {"at_the_limiting_saddle": "3 P at 2.46 to 2.67 Å, 2 more P at 3.04 to 3.34 Å and 2 Sn at 3.38 to 3.48 Å", "nearest_other_atom_there": "P at 3.83 Å", "nearest_P_there_had_they_not_moved": "2.07 to 2.80 Å", "nearest_P_when_it_is_on_its_lattice_site": "4 at 2.56 Å"}, "size_correction_in_the_barrier_eV": 0.0, "by_the_learned_potential_alone": {"barrier_eV": 1.18, "energies_along_the_limiting_hop_without_size_correction_eV": [0.0, 0.29, 0.98, 1.18, 1.08, 0.89, 0.55, 0.18, 0.0], "limiting_hop_bows_by_Å": 0.6}}, "ground_state": {"method": "r²SCAN+rVV10", "program": "dft", "energy_above_hull_meV_per_atom": 0, "magnetic_order": "none"}, "notes_on_the_results": {"notes": ["For the vacancy, DFT's energy is that of a structure which the potential relaxed and DFT didn't, since DFT's forces on it were already small.", "On the potential's vacancy and saddle, r²SCAN+rVV10 found forces of 0.06 eV/Å (rms). Relaxing the saddle in r²SCAN+rVV10 moved atoms by up to 0.09 Å. That took 1 step for the saddle.", "Of 2 candidate hops, the potential has a finished band for 1. Those with no finished band include one of 5.91 Å along a, whose roughly relaxed middle lies at 2.88 eV.", "In the supercell the potential has 1.18 eV for the saddle that limits its own easiest path, and on the same structures, with no atom moved, a second potential, PET-OMat, has 1.08 eV.", "The remaining notes are on the crystal's structure and ground state.", "At its size, the gap in r²SCAN+rVV10 is typically 20 to 40% too narrow, by our tests, and can be under half the real one."]}, "run_times": {"this_property": ["The learned potential PET-MAD, relaxations and nudged elastic bands for a vacancy's hops, then single points of the smaller cell in PET-OMat (63 atoms, at least 1 path, minima and saddles relaxed again with 319 atoms): 95 s on 16 vCPUs (AMD EPYC).", "The learned potential PET-MAD, finite-difference Hessian to precondition DFT's steps, 2 runs (63 atoms): 60 s each on 4 vCPUs (AMD EPYC).", "r²SCAN+rVV10 single point, 3 runs (63 atoms, 4 k-points, charged cell): 12 to 21 s each on 16 vCPUs (AMD EPYC), summing to 46 s.", "Together these used 46 vCPU-minutes."]}}